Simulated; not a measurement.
{"formula": "La2CCl", "space_group": "R-3m", "property": "electric field gradients and quadrupole couplings", "method": {"name": "r²SCAN", "program": "dft", "known_error": "In our tests on 74 crystals, 83 quadrupole couplings of various elements lay typically 10% from the measured ones, and within 25% four times in five, though small ones can be far off."}, "notes": ["The gradients are for atoms at rest. Vzz is the tensor's principal value of largest size. A coupling is the size of eQVzz/h, for the isotope's tabulated quadrupole moment Q (Stone, IAEA, INDC(NDS)-0833, 2021)."], "caution": "Some of these results are doubtful; see the notes after them.", "structure": {"cell": {"a": 3.865, "c": 21.957}, "sites": [["La", "6c", 0, 0, 0.2686], ["C", "3a", 0, 0, 0], ["Cl", "3b", 0, 0, 0.5]], "relaxed_in": "r²SCAN", "starting_structure": "a measured one from the Crystallography Open Database"}, "values": {"sites": {"La": {"Vzz_1e21_V_per_m2": 0.95, "asymmetry": 0.0, "isotope": "139La", "quadrupole_coupling_size_MHz": 4.75, "highest_NQR_line_MHz": 1.02}, "C": {"Vzz_1e21_V_per_m2": 0.55, "asymmetry": 0.0}, "Cl": {"Vzz_1e21_V_per_m2": 1.65, "asymmetry": 0.0, "Vzz_axis": "along c", "isotope": "35Cl", "quadrupole_coupling_size_MHz": 3.27, "highest_NQR_line_MHz": 1.63}}}, "ground_state": {"method": "r²SCAN", "program": "dft", "energy_above_hull_meV_per_atom": 0, "magnetic_order": "none"}, "notes_on_the_results": {"notes": ["By Löwdin's projections, Cl's p orbital along the axis of Vzz holds 1.78 electrons, and the two across it 1.83 each on average. These counts move charge from anions to cations, so they compare only between sites with like neighbours, and to about 0.03 electron. In our tests an imbalance of under 0.2 electron followed the gradient poorly.", "At La and C, a coarser mesh of k-points may change the gradient by up to a quarter, or by 0.04 × 10²¹ V/m² where it is small."]}, "run_times": {"this_property": ["r²SCAN single point with electric field gradients, 2 runs (4 atoms): 8 s (4,624 k-points) and 11 s (10,800 k-points) on 16 vCPUs (AMD EPYC).", "r²SCAN single point (4 atoms, 2,704 k-points): 21 s on 4 vCPUs (AMD EPYC).", "Together these used 6.5 vCPU-minutes."]}}